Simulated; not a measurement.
{"film": "amorphous In–Ga–Zn oxide (In:Ga:Zn = 1:2:1)", "defect": "an oxygen vacancy", "method": "Plane-wave PAW DFT in VASP 6.6.1, with the potentials In_d, Ga_d_GW, Zn, O and H, at 450 eV, in a periodic amorphous cell of about 72 metal atoms, made self-consistent at the one k-point (¼, ¼, ¼). Each run begins with a rough one in PBEsol, which in a charged cell gives a BRMIX warning, as it starts from neutral atoms. Every run is a single point at a structure that r²SCAN relaxed in our DFT code, in a cell that a learned potential had quenched. A defect's structure is a minimum from a search about one site. It needn't be the lowest there, nor its charge the stable one. The cell has one defect for about 100 O, and a uniform background cancels any charge. Its O are matched to the perfect film's by the least movement, which also names any vacant site, and a distance from the defect is from the nearest of that site and its H. The O K edge is the absorption of X-rays by one O's 1s electron, in the dipole approximation, as the mean of three polarisations. The cell is made self-consistent, without spin, with a whole 1s electron or half of one taken from that O and from the cell, in the meta-GGA r²SCAN or LAK. With that density held, the empty levels are found at four special k-points. A line's energy is its level, plus the cost in total energy of the whole hole in the same functional, plus one constant for each method, which puts crystalline ZnO's highest peak at 537.6 eV, the median of seven published spectra, which span 1.1 eV. Lines are Gaussians, 1 eV wide at half height, and there are no vibrations or excitations of a second electron. Everything is for 528 to 548 eV. The edge is where the cross-section first reaches 0.25 Mb, the mean energy is weighted by it, and a peak is a maximum that stands out by 3% of the highest. An initial-state shift is the depth of r²SCAN's 1s level with no hole, less the mean in the perfect cell. For that, the levels of the half of the atoms that lie furthest from the defect are aligned with the perfect cell's. The O is the hydroxyl's, or at a vacancy the one within 4 Å whose level the vacancy changes most, up or down. It's compared with the O at the same site of the perfect film. A film's spectrum would be the mean over all its O. In, Ga and Zn count as bonded to O within 2.65, 2.35 and 2.5 Å, and to H within 2.45, 2.2 and 2.25, and H to O within 1.3.", "film's_making": "The film is modelled by 8 cubic, periodic and stoichiometric cells of 171 atoms, with no surface and no hydrogen of their own. A learned potential cooled each from a melt, at 10 K/ps from 1,900 to 700 K, at no pressure. r²SCAN relaxed the cells to zero pressure, though a cube keeps a shear stress of about 1 GPa, and aged them: it put a vacancy (neutral, and +2) or a proton at each O, or a hydride beside each metal atom, relaxed, undid that and relaxed again, and kept any form that was over 0.04 eV lower with no O–O or metal–metal bond. A wider search can still find lower ones. A sputtered or ALD film isn't made so, and its structure may differ.", "known_errors": "At three sites in r²SCAN with a whole hole, a 3×3×3 mesh in place of the four k-points changed the cross-section by 1% on average, and moved the edge and peaks by at most 0.1 eV, though a faint peak can come or go. No larger cell was tried, and no second code has repeated a spectrum.", "lab_check": "Six measured peaks of crystalline β-Ga₂O₃, In₂O₃ and Mg(OH)₂ were compared with our nearest ones. On the scale that we had fixed beforehand, from the highest peaks of ZnO and MgO, r²SCAN's with a whole hole were 1.0 eV off on average, or 30% of the peaks' spacing, which misses our bar of 15%. That matched different peaks of MgO, so after seeing the spectra we set the scale here on ZnO alone. On it the miss is 0.5 eV (15%) with a whole hole in either functional, which is no fresh test. Half a hole does as well on the oxides, but gives no separate first peak in the hydroxide. The heights weren't checked, and we found no measured spectrum of a film like these or of a defect.", "series": "O K edges: oxygen vacancies in amorphous In–Ga–Zn oxide (In:Ga:Zn = 1:2:1)", "cell": {"name": "cell 5, site 157", "atoms_with_no_defect": "In18 Ga36 Zn18 O99", "side_Å": 13.03, "film's_density_g/cm³": 5.66}, "charge": "0", "metals_about_the_vacant_site_in_the_perfect_film": "In2GaZn", "atoms_within_4_Å_of_the_defect_or_described_below,_by_their_numbers_in_this_cell,_xyz_in_Å": "the vacant site: 0.00 0.00 0.00; Zn 68: -1.02 1.36 0.38; In 2: 0.94 0.31 1.83; In 13: 0.59 -2.00 -0.34; Ga 33: -0.32 0.47 -2.43; O 132: -1.56 1.50 -1.48; O 103: -0.12 -1.35 -2.32; O 166: 1.31 1.30 -2.02; O 147: 1.26 -1.90 1.75; O 165: -2.61 0.68 1.33; O 149: 2.62 -1.49 -0.62; O 154: 2.75 1.05 1.01; In 7: 3.10 0.49 -0.93; O 168: -1.34 -2.94 -0.58; O 145: -0.77 3.33 0.82; O 134: -0.40 -0.49 3.53; O 161: -2.15 -2.07 2.06; O 74: 0.71 2.28 2.75; Ga 19: -2.14 -0.08 2.97; Ga 28: -2.86 -2.45 0.35; O 87: -3.68 -1.12 -0.63", "about_this_form": ["In r²SCAN this form's highest filled level lies 0.3 to 0.7 eV under the conduction edge. "], "O": "atom 132", "is": "the most changed O within 4 Å", "neighbours_(and_how_many_O_each_metal_has)": "Ga at 1.85 Å (4 O), Ga at 1.87 Å (4 O), Zn at 1.94 Å (3 O)", "from_the_defect_Å": 2.62, "in_the_perfect_film": "Ga at 1.83 Å (4 O), Ga at 1.90 Å (5 O), Zn at 1.92 Å (4 O)", "moved_from_there_Å": 0.11, "initial-state_shift_in_r²SCAN_eV": 0.2, "of_which_the_change_from_the_perfect_film_eV": 0.32, "absorption_in_the_perfect_film": {"cross-section_in_Mb_at_every_0.5_eV_from_528_eV": {"r²SCAN, whole hole": "0.00 0.00 0.00 0.00 0.00 0.00 0.02 0.05 0.14 0.27 0.43 0.62 0.83 0.93 0.85 0.81 0.81 0.85 0.98 0.99 1.02 1.04 0.84 0.64 0.55 0.52 0.46 0.38 0.36 0.37 0.38 0.37 0.37 0.37 0.38 0.42 0.44 0.42 0.41 0.39 0.40", "r²SCAN, half a hole": "0.00 0.00 0.00 0.00 0.00 0.01 0.04 0.09 0.16 0.24 0.34 0.49 0.68 0.74 0.78 0.86 0.86 0.95 0.99 0.97 1.13 1.28 1.19 0.97 0.81 0.73 0.59 0.50 0.51 0.52 0.49 0.46 0.45 0.44 0.48 0.52 0.51 0.49 0.45 0.44 0.46", "LAK, whole hole": "0.00 0.00 0.00 0.00 0.00 0.00 0.02 0.06 0.15 0.29 0.46 0.66 0.84 0.88 0.83 0.83 0.80 0.80 0.90 0.93 1.01 1.02 0.80 0.60 0.53 0.51 0.44 0.37 0.34 0.35 0.36 0.36 0.36 0.38 0.39 0.42 0.42 0.41 0.41 0.39 0.39"}, "peaks_in_eV_(and_Mb)": {"r²SCAN, whole hole": "534.4 (0.93), 538.3 (1.06), 545.8 (0.44)", "r²SCAN, half a hole": "538.5 (1.28), 545.6 (0.52)", "LAK, whole hole": "534.3 (0.89), 538.3 (1.05), 545.8 (0.42)"}, "edge_eV": {"r²SCAN, whole hole": 532.44, "r²SCAN, half a hole": 532.56, "LAK, whole hole": 532.39}, "mean_energy_eV": {"r²SCAN, whole hole": 538.97, "r²SCAN, half a hole": 539.4, "LAK, whole hole": 538.93}}, "absorption_with_the_defect": {"cross-section_in_Mb_at_every_0.5_eV_from_528_eV": {"r²SCAN, whole hole": "0.00 0.00 0.00 0.00 0.00 0.00 0.01 0.06 0.16 0.26 0.36 0.58 0.85 1.03 1.02 0.87 0.86 0.92 1.04 1.09 1.02 0.93 0.77 0.63 0.54 0.47 0.38 0.31 0.30 0.30 0.33 0.36 0.35 0.33 0.32 0.37 0.43 0.43 0.42 0.40 0.37", "r²SCAN, half a hole": "0.00 0.00 0.00 0.00 0.00 0.01 0.04 0.10 0.17 0.22 0.30 0.47 0.71 0.89 0.86 0.85 0.90 1.07 1.23 1.24 1.25 1.16 1.05 0.96 0.79 0.64 0.51 0.43 0.40 0.42 0.46 0.44 0.40 0.37 0.40 0.48 0.50 0.49 0.46 0.42 0.42", "LAK, whole hole": "0.00 0.00 0.00 0.00 0.00 0.00 0.02 0.07 0.17 0.26 0.36 0.59 0.87 1.03 0.97 0.85 0.89 0.94 0.98 0.98 0.98 0.92 0.74 0.58 0.50 0.45 0.37 0.31 0.29 0.29 0.32 0.35 0.34 0.32 0.32 0.37 0.42 0.43 0.41 0.39 0.36"}, "peaks_in_eV_(and_Mb)": {"r²SCAN, whole hole": "534.7 (1.06), 537.3 (1.09), 543.6 (0.36), 546.3 (0.43)", "r²SCAN, half a hole": "534.6 (0.90), 537.9 (1.26), 543.1 (0.46), 546.0 (0.50)", "LAK, whole hole": "534.6 (1.04), 537.2 (0.98), 543.5 (0.35), 546.3 (0.43)"}, "edge_eV": {"r²SCAN, whole hole": 532.43, "r²SCAN, half a hole": 532.74, "LAK, whole hole": 532.44}, "mean_energy_eV": {"r²SCAN, whole hole": 538.78, "r²SCAN, half a hole": 539.15, "LAK, whole hole": 538.74}}, "change_from_the_perfect_film_eV": {"edge": {"r²SCAN, whole hole": 0.0, "r²SCAN, half a hole": 0.19, "LAK, whole hole": 0.05}, "mean energy": {"r²SCAN, whole hole": -0.19, "r²SCAN, half a hole": -0.25, "LAK, whole hole": -0.19}}, "run_times": ["r²SCAN ground state, with core levels and field gradients, in VASP, 2 runs (170 to 171 atoms): 475 to 551 s each on 16 vCPUs (AMD EPYC).", "r²SCAN single point with a core hole, and its absorption at that density, in VASP, 2 runs (170 to 171 atoms): 2,438 to 2,446 s each on 16 vCPUs (AMD EPYC).", "r²SCAN single point with half a core hole, and its absorption at that density, in VASP, 2 runs (170 to 171 atoms): 1,924 to 3,262 s each on 16 vCPUs (AMD EPYC, Intel Xeon).", "LAK single point with a core hole, and its absorption at that density, in VASP, 2 runs (170 to 171 atoms): 1,703 to 1,726 s each on 16 vCPUs (AMD EPYC, Intel Xeon).", "LAK ground state, with core levels and field gradients, in VASP, 2 runs (170 to 171 atoms): 712 to 1,114 s each on 16 vCPUs (AMD EPYC, Intel Xeon)."]}